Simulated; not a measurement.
{"formula": "Ag3(PO4)2", "space_group": "P2_1/c", "property": "relaxed structure and formation energy", "method": {"name": "r²SCAN", "program": "dft", "known_error": "On oxides and halides in our tests, it missed measured formation enthalpies by 0.07 eV per atom and volumes by 1% on average. Its competing phases and elements may have used one too. Put on one zero, their energies agreed within 0.13 meV per atom in nine of ten, but about one magnetic run in fifty ended in another state."}, "notes": ["A learned potential took the relaxation's first steps, and DFT finished it. No distortion of lower symmetry was looked for, except any that an order of spins or orbitals brings, so the crystal may be unstable against one.", "The hull is built from a list of measured and predicted phases of these elements, in the same method. Most of those were relaxed by a learned potential and then loosely by DFT, which in a few left the potential's cell as it was.", "In our tests the cohesive energies of 22 transition metals missed by 0.4 eV per atom on average, and a compound carries its elements' errors in proportion.", "A label such as Ag1 counts that element's sites, in the structure's order.", "The formation energy is relative to fcc Ag, black P (measured enthalpies usually start from red P or else from white P, which lies higher) and O₂ molecules.", "Its gap is called direct or indirect in the zone of the magnetic cell, which is twice as large as the crystal's primitive cell and folds its bands.", "r²SCAN can choose the wrong magnetic order, or give one to a crystal that really has none."], "caution": "Some of these results are doubtful; see the notes after them.", "structure": {"cell": {"a": 5.083, "b": 9.978, "c": 8.27, "beta": 125.44}, "sites": [["Ag", "2a", 0, 0, 0], ["Ag", "4e", 0.2066, 0.1259, 0.6553], ["P", "4e", 0.3386, 0.6773, 0.3435], ["O", "4e", 0.0954, 0.5831, 0.1691], ["O", "4e", 0.2257, 0.6798, 0.8095], ["O", "4e", 0.3249, 0.1725, 0.1241], ["O", "4e", 0.3813, 0.6154, 0.5307]], "relaxed_in": "r²SCAN", "before_relaxation": {"source": "a guess, made by putting other elements into another crystal's structure, and relaxing or resizing it with learned potentials", "space_group": "P2_1/c", "cell": {"a": 4.975, "b": 10.246, "c": 8.149, "beta": 124.5}, "sites": [["Ag", "2a", 0, 0, 0], ["Ag", "4e", 0.2078, 0.1311, 0.6643], ["P", "4e", 0.3364, 0.672, 0.3343], ["O", "4e", 0.0979, 0.5803, 0.1591], ["O", "4e", 0.2233, 0.6882, 0.8011], ["O", "4e", 0.319, 0.169, 0.1303], ["O", "4e", 0.3782, 0.6119, 0.524]]}}, "values": {"formation_energy_eV_per_atom": -1.369, "energy_above_hull_meV_per_atom": 21, "cohesive_energy_eV_per_atom": 4.3, "band_gap_eV": 0.23, "gap_is_direct": false, "least_direct_gap_eV": 0.27, "density_g_per_cm3": 4.99, "volume_Å3_per_atom": 13.15, "magnetic_order": "antiferromagnetic", "kind_of_order_is_decided_in_this_method": true, "net_moment_μB_per_formula_unit": 0.0, "dimensions_of_bonding": 3, "is_polar": false, "nearest_neighbours_Å": {"P–O": 1.5, "Ag–O": 2.14}, "neighbours": {"Ag1": "6 O (2 at 2.14, 2 at 2.19 and 2 at 2.77 Å) [2 more O at 3.16 Å]", "Ag2": "6 O (5 at 2.16 to 2.44 and 1 at 2.78 Å)", "P": "4 O (1 at 1.50, 2 at 1.56 and 1 at 1.57 Å)", "O1, O3 and O4": "1 P at 1.56 to 1.57 Å and 2 Ag at 2.14 to 2.23 Å", "O2": "1 P at 1.50 Å and 3 Ag (1 at 2.44, 1 at 2.77 and 1 at 2.78 Å)"}, "shortest_distances_of_other_pairs_Å": {"Ag–P": 3.03, "Ag–Ag": 3.33}, "lowest_mixture_of_other_formulas": [{"formula": "Ag3P2O7", "space_group": "C2/c", "share_of_atoms": 0.923, "formation_energy_eV_per_atom": -1.503, "structure_is_from": "OQMD"}, {"formula": "O2", "space_group": "C2/m", "share_of_atoms": 0.077, "formation_energy_eV_per_atom": -0.028, "structure_is_from": "the Materials Project"}], "energy_above_that_mixture_meV_per_atom": 21}, "notes_on_the_results": {"notes": ["Through its 6 O, Ag1 shares edges with 2 Ag, and corners with 4 Ag (Ag–O–Ag 93 to 127°) and 6 P. Through its 6 O, Ag2 shares edges with 2 Ag and 1 P, and corners with 4 Ag (Ag–O–Ag 93 to 154°) and 4 P. Through its 4 O, P shares an edge with 1 Ag, and corners with 7 Ag.", "Another structure of this formula, one built by analogy with a form of Cu₃P₂O₈, in space group P-1, lies 3 meV per atom above the crystal, which counts as a tie, and has nearly the same volume.", "Without a U, the gap in r²SCAN of a compound with moments on an open d shell can be several times too narrow."]}, "run_times": {"relaxation_and_ground_state": ["The learned potential PET-MAD, first guess at the structure, which DFT may not use (26 atoms): 15 s on 4 vCPUs (AMD EPYC).", "r²SCAN single point, 22 runs: from 11 s (26 atoms, 80 k-points, light settings) to 1.8 min (26 atoms, 288 k-points, spin-polarised) on 16 vCPUs (AMD EPYC), summing to 11 min.", "r²SCAN relaxation, 3 runs (spin-polarised, 7 steps): from 65 s (52 atoms, 36 k-points) to 82 s (26 atoms, 120 k-points) on 16 vCPUs (AMD EPYC), summing to 3.6 min.", "r²SCAN single point, 3 runs (26 atoms, 80 k-points, spin-polarised, light settings): 39 s to 2.2 min each on 16 vCPUs (AMD EPYC), summing to 4.3 min.", "r²SCAN single point with band energies, 2 runs (52 atoms, 144 k-points, spin-polarised): 1.9 min (bands at 17 k-points) and 3.5 min (bands at 99 k-points) on 16 vCPUs (AMD EPYC).", "Together these used 6.6 vCPU-hours."]}}